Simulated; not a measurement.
{"film": "amorphous In–Ga–Zn oxide (In:Ga:Zn = 1:1:4)", "defect": "one added H", "series": "Added H atoms in amorphous In–Ga–Zn oxide (In:Ga:Zn = 1:1:4), from site to site", "method": "Plane-wave PAW DFT in our DFT code, at the one k-point (¼, ¼, ¼) and at the film's own fixed lattice. r²SCAN found the structures, with the middle of a smooth cutoff at 330 eV in the searches and then at 540 eV. HSE06, DD-PBE0 and HISS are single points at those structures, at 510 eV. DD-PBE0 has 1/ε∞ = 0.272 of exact exchange, by the film's calculated ε∞, and HISS is a double range-separated hybrid. An even number of electrons was relaxed without spin, and then tested for a lower magnetic state in r²SCAN, but in the hybrids only at saddles with a narrow gap. \"HSE06, relaxed\" is no single point, but has each structure converged again in HSE06. At each charge DFT relaxed starting structures about the site, and for a full shell that stayed there a learned potential proposed more. The lowest form at the site was taken, which needn't be the lowest in the cell. Where hops were searched, it then settled, step by step, into any lower minimum that it reaches with its electrons kept, either over less than 0.2 eV or, if that minimum is no hop away, by a way no higher than its lowest hop. Values are for the settled form unless they say otherwise. H was searched throughout one sphere, of radius 3.5 Å about an O, so its forms lie at different places. At +1 it's a hydroxyl. At −1 it was searched as H⁻ on metal, and separately as a hydroxyl beside two electrons that metals trap within 4.2 Å of the H, and a level takes the lower of those in each method unless it says otherwise. That second search mostly began by drawing two metals together as the O between them made way. It had no learned potential, hops or settling, so how fast its form arises is unknown, and charge 0 wasn't started from it. A formation energy has the Fermi level at the conduction edge, counts O from ½O₂ and H from ½H₂ at rest, and has Kumagai and Oba's correction for a charge's images. A level (q/q′) is the Fermi level at which those charges tie. Levels are counted from the same method's conduction edge in the perfect cell, with its atoms at rest, so a negative one is in the gap and a positive one in the band. That edge is at Γ, from a 2×2×2 mesh. Electrons that spread over more than a quarter of the atoms are the band's, and give no value. Atoms' shares and charges, lengths and harmonic wavenumbers are r²SCAN's. A free energy adds the ideal gas and three modes for each atom that comes or goes, and no other change in the film's vibrations or edges. To see whether the glass itself had relaxed, each full shell's form was undone, with any missing O put back in the best of up to 25 holes. A form one hop away wasn't, and may include such a gain. It's the end of one of the lowest few hops, and others may end lower. In, Ga and Zn count as bonded to O within 2.65, 2.35 and 2.5 Å, and to H within 2.45, 2.2 and 2.25. A bond to O is broken or made if it passes that by 0.15 Å on both sides. Coordinates are in Å from the O, the vacant site, the H or the middle of two H.", "film's_making": "The film is modelled by 6 cubic, periodic and stoichiometric cells of 156 atoms, with no surface and no hydrogen of their own. A learned potential cooled each from a melt, at 10 K/ps from 1,900 to 700 K, at no pressure. 2 more of this film's cells were dropped for beginning to crystallise. r²SCAN relaxed the cells to zero pressure, though a cube keeps a shear stress of about 1 GPa, and aged them: it put a vacancy (neutral, and +2) or a proton at each O, or a hydride beside each metal atom, relaxed, undid that and relaxed again, and kept any form that was over 0.04 eV lower with no O–O or metal–metal bond. A wider search can still find lower ones. A sputtered or ALD film isn't made so, and its structure may differ.", "known_errors": "At 34 sites r²SCAN's search was repeated with twice the effort and another seed. Of their 60 forms, 49 kept their energy within 0.05 eV. Seven came out lower, by up to 0.4 eV (about 30% of r²SCAN's gap), and four higher, by up to 0.75. Forms in five compositions were relaxed again in cells eight times as large, in r²SCAN at the lower cutoff and with no new search. Some bare vacancies then gave their electrons to the band, and fell by 0.4 to 1.5 eV (30% of r²SCAN's gap or more), so the small cell can hold forms that a film wouldn't. They were all three neutral ones whose filled level lay within 0.3 eV of the conduction edge, three of 13 from there to 0.7, and seven of nine at +1 within 0.6, but none of 13 deeper forms. With electrons kept at the defect, 39 levels moved by 0.05 eV (root mean square; 4% of that gap), and 81 formation energies by 0.06, but 20 others, in which more than five atoms move over 0.5 Å, by 0.18 (15%). At the same structures, 16 r²SCAN levels differed in VASP by 0.04 eV, and 40 formation energies by 0.07 (root mean squares; 3 and 5% of the gap). From each method's conduction edge, 29 levels lay on average 0.57 eV higher in r²SCAN than in the RPA with G₀W₀'s edge, and 0.40 higher in HSE06 (19 and 14% of G₀W₀'s gap). DD-PBE0's and HISS's differed from the RPA's by 2 and 5% of it (root mean squares), though their gaps are 17% wider. Those tests were made before the hydroxyl was searched at −1. With about twice the starts its energy stayed within 0.05 eV at 17 of 24 sites, fell at six, by up to 0.3 eV (about 25% of r²SCAN's gap), and rose at one, by 0.4. A site then also starts from the whole cell's other minima, which lowered about one in eight, by a median of 0.3 eV and up to 1.2. Others may be missed by as much. In cells eight times as large, 20 forms with two electrons trapped beside one H were relaxed again too. Five of the nine whose filled level lay over r²SCAN's conduction edge or within 0.3 eV of it gave them to the band, but none of 11 deeper ones. With their electrons kept, their levels moved by 0.05 eV (root mean square; 3% of r²SCAN's gap). With the hydroxyl, 13 r²SCAN levels differed in VASP by 0.02 eV (2% of the gap), and 11 lay on average 0.57 eV over the RPA's, HSE06's 0.36 over, DD-PBE0's 0.04 under and HISS's 0.06 over (19, 12, 1 and 2% of G₀W₀'s gap). The correction for images puts its whole charge at the H, which by a model of two point charges lowers its level by about 0.02 eV.", "lab_check": "We found no measured thermodynamic level or formation energy of this defect in an amorphous film, so those and their trends with composition are unchecked. r²SCAN and HSE06 make H a shallow donor in crystalline ZnO, In₂O₃ and β-Ga₂O₃, as H or muonium is observed to be, while DD-PBE0 and HISS put its (+1/−1) level 0.3 eV under β-Ga₂O₃'s conduction edge. In dense amorphous InGaZnO₄ each method makes the lowest H⁺ stabler than the lowest H⁻ up to the conduction edge, in all eight cells, and in HSE06 no neutral atom was stable at any of 58 sites, as measured carriers and muons imply. A hydroxyl beside two trapped electrons, which was searched after that check, is stabler than the cell's lowest H⁺ at the edge in one of them in DD-PBE0 and HISS, and in none in r²SCAN or HSE06. With no bar set, H⁻'s filled level there (at the 50 or so sites where it stood out from the valence band) was on average 27% shallower in HSE06 than a measured state that grows with H but may be OH's, and 3 to 6% deeper in HISS and DD-PBE0. Five of hydrogen's harmonic wavenumbers in crystalline ZnO and In₂O₃ were 5.3% from measured ones in r²SCAN (root mean square, with the stretches' anharmonicity taken out), which just misses our bar of 5%. HSE06's gap of amorphous InGaZnO₄ is 21% under measured ones, and DD-PBE0's and HISS's are 8 to 9% over.", "cell": {"atoms": "In12 Ga12 Zn48 O84", "side_Å": 12.55, "film's_density_g/cm³": 5.7}, "site": "cell 5, site 98, an O that was chosen at random, apart from its cell's others", "cell's_gap_eV": {"r²SCAN": 1.16, "HSE06": 2.33, "DD-PBE0": 3.24, "HISS": 3.21, "HSE06, relaxed": 2.36}, "calculated_static_permittivity_in_the_correction": 12.2, "charges": [{"charge": "+1", "starting_structures": "49, of which 21 went to another place or bonding", "hydrogen_is": "a hydroxyl", "hydrogen": [{"nearest_O_Å": 0.982, "next_O_Å": 1.81, "between_those_O_Å": 2.74, "nearest_O's_metals": "Zn at 1.99 Å (4 O), In at 2.17 Å (6 O), Ga at 2.27 Å (5 O)", "Bader_charge_e": 0.61}], "from_the_chosen_site_Å": 3.49, "film's_change": {"furthest_move": "O by 0.58 Å", "move_over_0.5_Å": "1 O and 1 Ga", "bonds_broken": "1 Zn–O", "bonds_made": "1 Ga–O"}, "atoms_within_3.5_Å_xyz": "H 0.00 0.00 0.00; O -0.20 -0.95 -0.13; O 0.51 1.48 0.91; Zn 0.28 -1.60 1.69; Ga -0.94 2.38 0.13; O 1.66 0.08 -2.06; Ga 0.87 -1.56 -2.04; In -2.06 -1.77 -0.90; Zn 2.14 1.90 0.00; O -0.95 2.17 -1.71; O -0.73 -0.23 2.94; Zn 0.81 1.06 2.82; Zn -2.45 0.10 2.06; O -2.54 1.85 0.99; O 2.19 -1.86 1.66; O -0.83 -1.89 -2.68; O -3.06 0.09 -1.62; In 0.66 1.66 -2.97", "H's_wavenumbers_cm⁻¹": [3390, 938, 876], "formation_energy_eV": {"r²SCAN": -1.03, "HSE06": -0.81, "DD-PBE0": -0.42, "HISS": -0.42, "HSE06, relaxed": -0.78}, "of_which_the_images'_correction_in_r²SCAN_eV": 0.12, "to_add_for_a_free_energy_eV": {"for its H, against 0.05 bar of H₂": {"100 °C": 0.44}}}, {"charge": "0", "searched_without": "any start from the hydroxyl beside trapped electrons, which with one electron may be a form too, and the lowest", "starting_structures": "2, of which 1 trapped their charge elsewhere in the film and 1 gave electrons to the conduction band", "no_form": "r²SCAN found none here, and the hybrids weren't tried."}, {"charge": "−1", "searched_as": "H⁻ on metal", "starting_structures": "45, of which 9 went to another place or bonding and 2 gave electrons to the conduction band", "hydrogen_is": "H on metal", "hydrogen": [{"nearest_O_Å": 2.638, "its_metals": "Zn at 1.67 Å (3 O), In at 1.97 Å (6 O)", "Bader_charge_e": -0.44}], "from_the_chosen_site_Å": 2.75, "film's_change": {"furthest_move": "Zn by 0.75 Å", "move_over_0.5_Å": "1 Zn", "bonds_broken": "1 Zn–O"}, "atoms_within_3.5_Å_xyz": "H 0.00 0.00 0.00; Zn 0.70 -1.03 1.11; In -1.34 -0.02 -1.44; O -2.38 1.11 0.22; O 1.01 -0.29 -2.47; O -0.76 -0.80 2.45; O 1.58 -2.30 -0.03; Zn 2.33 -0.98 -1.25; O -0.95 -2.18 -1.76; O -1.05 2.11 -1.86; O 2.11 -0.48 2.46; In -2.60 0.16 2.02; Zn 0.42 0.89 3.30", "H's_wavenumbers_cm⁻¹": [1526, 743, 645], "highest_filled_Kohn–Sham_level_with_over_8%_on_H,_where_near_or_over_the_valence_edge_eV": {"HSE06": -2.12, "DD-PBE0": -3.02, "HISS": -2.94, "HSE06, relaxed": -2.15}, "formation_energy_eV": {"r²SCAN": 0.79, "HSE06": 0.63, "DD-PBE0": 0.23, "HISS": 0.23, "HSE06, relaxed": 0.59}, "of_which_the_images'_correction_in_r²SCAN_eV": 0.12, "to_add_for_a_free_energy_eV": {"for its H, against 0.05 bar of H₂": {"100 °C": 0.3, "250 °C": 0.41}}}, {"charge": "−1", "searched_as": "a hydroxyl beside two trapped electrons", "starting_structures": "90, of which 31 went to another place or bonding, 32 gave electrons to the conduction band and 2 trapped their charge elsewhere in the film", "hydrogen_is": "a hydroxyl", "hydrogen": [{"nearest_O_Å": 0.966, "next_O_Å": 2.5, "between_those_O_Å": 2.65, "nearest_O's_metals": "Zn at 1.93 Å (4 O), In at 2.22 Å (7 O)", "Bader_charge_e": 0.56}], "trapped_electrons": {"of_the_highest_filled_level": "In with 3 O has 18% (and gains 0.63 e), In with 4 O has 12% (and gains 0.44 e)", "closest_of_those_metals": "In–In at 2.75 Å, against 3.27 in the perfect film"}, "from_the_chosen_site_Å": 3.39, "film's_change": {"furthest_move": "O by 2.14 Å", "move_over_0.5_Å": "1 O", "bonds_broken": "2 In–O and 1 Zn–O", "bonds_made": "1 In–O"}, "atoms_within_3.5_Å_xyz": "H 0.00 0.00 0.00; O -0.16 -0.90 -0.30; Zn 0.99 -2.19 0.56; O -2.41 0.49 -0.44; In -1.39 -0.69 -2.14; Zn 0.70 0.49 2.73; In -2.53 -0.61 1.31; O 1.03 2.11 1.79; O 2.09 -1.05 1.82; O -1.04 1.44 -2.54; O -1.45 0.82 2.75; O 0.97 -0.88 -3.16; Zn 2.33 -1.54 -2.00; Zn -2.24 2.46 -1.01", "H's_wavenumbers_cm⁻¹": [3747, 914, 491], "trapped_electrons'_Kohn–Sham_level_eV": {"r²SCAN": -0.79, "HSE06": -1.54, "DD-PBE0": -2.38, "HISS": -2.13, "HSE06, relaxed": -1.58}, "formation_energy_eV": {"r²SCAN": 0.35, "HSE06": 0.06, "DD-PBE0": -0.33, "HISS": -0.22, "HSE06, relaxed": 0.03}, "of_which_the_images'_correction_in_r²SCAN_eV": 0.09, "to_add_for_a_free_energy_eV": {"for its H, against 0.05 bar of H₂": {"100 °C": 0.43}}, "relaxed_at_+1,_in_r²SCAN_at_the_lower_cutoff": {"over_the_form_given_at_+1_eV": 1.29, "film's_furthest_atom_from_its_first_place_Å": 1.23}}], "level_(+1/−1)_from_the_conduction_edge_eV": {"r²SCAN": 0.69, "HSE06": 0.43, "DD-PBE0": 0.05, "HISS": 0.1, "HSE06, relaxed": 0.41}, "that_level_with_each_form_at_−1_eV": {"searched as H⁻ on metal": {"r²SCAN": 0.91, "HSE06": 0.72, "DD-PBE0": 0.32, "HISS": 0.33, "HSE06, relaxed": 0.69}, "searched as a hydroxyl beside two trapped electrons": {"r²SCAN": 0.69, "HSE06": 0.43, "DD-PBE0": 0.05, "HISS": 0.1, "HSE06, relaxed": 0.41}}, "stable_charge_at_the_conduction_edge,_before_any_hop": {"r²SCAN": "+1", "HSE06": "+1", "DD-PBE0": "+1", "HISS": "+1", "HSE06, relaxed": "+1"}, "those_methods_agree_on_it": true, "notes": ["In the second form at −1, the film doesn't go back once the defect is undone, but in r²SCAN stays 1.80 eV over where it began."], "note_on_the_runs": "A run of rough relaxations has up to four, with the time of all and the steps of the longest.", "run_times": ["rough r²SCAN relaxations of a search, in our DFT code, 30 runs (156 to 157 atoms): 44 to 542 s each on 8 vCPUs (AMD EPYC, Intel Xeon).", "relaxations with a learned potential, and not DFT, 2 runs (157 atoms): 5 to 6 s each on one shared H100.", "r²SCAN relaxation and single point, in our DFT code, 4 runs (156 to 157 atoms): 180 to 229 s each on 8 vCPUs (AMD EPYC).", "single points in HSE06, DD-PBE0, HISS, with the search for lower states, in our DFT code, 3 runs (156 to 157 atoms): 47 to 54 s each on one H200.", "HSE06 relaxation and single point, in our DFT code, 3 runs (156 to 157 atoms): 18 to 29 s each on one H200.", "r²SCAN force constants by finite differences, in our DFT code, 3 runs (157 atoms): 225 to 681 s each on 8 vCPUs (AMD EPYC, Intel Xeon).", "the molecule H₂ in each method, in our DFT code (2 atoms): 51 s on one H200.", "rough r²SCAN relaxations of a search, in our DFT code, 25 runs (156 to 157 atoms): 147 to 1,577 s each on 4 vCPUs (AMD EPYC, Intel Xeon).", "single points in HSE06, DD-PBE0, HISS, with the search for lower states, in our DFT code (157 atoms): 40 s on one H100.", "HSE06 relaxation and single point, in our DFT code (157 atoms): 24 s on one H100.", "r²SCAN relaxation and single point, in our DFT code (156 atoms): 14 s on one H200.", "single points in r²SCAN, HSE06, DD-PBE0, HISS, with the search for lower states, in our DFT code (156 atoms): 105 s on one H200.", "single points in HSE06, with the search for lower states, in our DFT code (156 atoms): 33 s on one H200."]}